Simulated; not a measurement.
{"material": "Ta5GeB2", "space_group": "I4/mcm (140)", "method": "Plane-wave PAW DFT in our DFT code, on a perfect, fully ordered crystal, which may really be disordered, or stable only at another pressure or temperature. The main method, r²SCAN, relaxed it at 0 K within its space group, and searched its primitive cell for a lower electronic or magnetic state. Its Fermi surface is in r²SCAN, PBEsol, LAK (the meta-GGA of Lebeda, Aschebrock and Kümmel), HSE06 and r²SCAN with spin–orbit coupling, all from that structure and any moments, with no further search. Spin–orbit coupling is left out unless it's named. The interpolated bands were cut into sheets at a row of energies, for a thermal mean at 295 K, and Chambers's formula was summed over the electrons' semiclassical orbits on them, without magnetic breakdown. Except in any section on phonons, the scattering isn't calculated. Every state is assumed to have either the same mean free path λ or the same relaxation time, whose size then cancels from the weak-field Hall coefficient. In PBEsol and r²SCAN with spin–orbit coupling the sheets are the program's coarser ones, since the run with the usual ones failed. The Hall tensors for assumed scattering in PBEsol and r²SCAN with spin–orbit coupling, at 295 K, and any bands' parts of them, come instead from further runs, in which our own code summed the weak-field limit of Chambers's formula over the sheets' triangles, with no orbits. Those sheets were cut at the usual accuracy, though in r²SCAN with spin–orbit coupling without the program's optional refinement.", "definitions": "The Hall tensor R is that of E = (R B) × J, and is negative for electrons. Its mean is a third of its trace. The Hall density is 1/|eR|, from that mean, and counts the carriers only for a single round pocket. ρλ is the resistivity times an equal path, and its mean is that of the mean conductivity. The Hall mobility is the size of the mean R over the mean resistivity, so in an anisotropic metal it mixes directions. It's left out where the anisotropy is extreme, or puts it above the mobility for every choice of axes. The ballistic conductance is per area of the named plane. x lies along a, y in the plane of a and b, and z at right angles to both.", "tests": "Our tests, as shares of a Hall tensor's largest component (or of 0.5e-10 m³/C, if that is more), for assumed scattering: in the main method, finer meshes and sheets moved about 4,000 metals' tensors at 0 K by a median 0.3%, about one in 100 by over 10%, and the worst by 56%. Our own sum over the triangles stands in for the orbits where the usual sheets failed, where ρλ differs over tenfold between directions, or where the tensors at 0 and 295 K lie very far apart. In PBEsol, VASP with BoltzTraP2 repeated 131 cells of up to 8 atoms within a median 2.5% for equal paths and 5% for equal times, though a tenth were over about 20% off, and the worst 73%. The finer settings moved the mean transverse magnetoresistance at 100 T nm by a median 0.3% of itself and up to 20%, where it's over 0.001%. HSE06's k-mesh is twice as coarse as the others', and neither it nor the phonons' meshes were tested.", "lab_check": "Our Hall coefficients missed their lab check, which was fixed beforehand for equal paths. In 15 nonmagnetic compounds at room temperature, two of them silicides and none an aluminide, the main method's differed from the measured ones by a median 59%, with one sign wrong, and 5 of 14 elements' signs were wrong too. For equal times the compounds' differed by 57%, with no sign wrong. With the phonons' own scattering they differed by 39%, with no sign wrong, in the 14 that gave a value. Most of the measurements are of films or were read off figures, and three doubtful ones were left out. Other studies of three of our worst misses, which we looked for only afterwards, differ from those used by up to tenfold and lie nearer to ours, so these figures may overstate our errors up to twofold.", "doubts": ["Some of these results are doubtful; see the notes after them."], "with_the_phonons'_scattering": "Its phonons weren't calculated, so its stability is unchecked too.", "Hall_coefficient_at_295_K_for_assumed_scattering_1e-10_m3_C": {"r²SCAN": {"equal_mean_free_paths": {"field along a": 4.53, "field along c": 4.51, "mean": 4.52}, "equal_relaxation_times": {"field along a": 4.88, "field along c": 5.39, "mean": 5.05}}, "PBEsol": {"equal_mean_free_paths": {"field along a": 4.57, "field along c": 3.91, "mean": 4.35}, "equal_relaxation_times": {"field along a": 4.88, "field along c": 4.97, "mean": 4.91}}, "LAK": {"equal_mean_free_paths": {"field along a": 4.51, "field along c": 4.51, "mean": 4.51}, "equal_relaxation_times": {"field along a": 5.24, "field along c": 5.57, "mean": 5.35}}, "HSE06": {"equal_mean_free_paths": {"field along a": 4.44, "field along c": 4.81, "mean": 4.56}, "equal_relaxation_times": {"field along a": 4.96, "field along c": 5.8, "mean": 5.24}}, "r²SCAN with spin–orbit coupling": {"equal_mean_free_paths": {"field along a": 5.54, "field along c": 4.01, "mean": 5.03}, "equal_relaxation_times": {"field along a": 5.34, "field along c": 2.51, "mean": 4.39}}}, "its_mean_for_equal_paths": {"sign": "All 5 methods with a value have it positive, though they share that assumption.", "range_across_methods_1e-10_m3_C": 0.68, "as_percent_of_their_mean_size": 15.0}, "from_that_mean": {"r²SCAN": {"sign": "as of holes", "Hall_density_1e22_per_cm3": 1.38, "Hall_density_per_atom": 0.195, "Hall_mobility_for_each_nm_of_path_cm2_V_s": 2.36}, "PBEsol": {"sign": "as of holes", "Hall_density_1e22_per_cm3": 1.43, "Hall_density_per_atom": 0.203, "Hall_mobility_for_each_nm_of_path_cm2_V_s": 2.27}, "LAK": {"sign": "as of holes", "Hall_density_1e22_per_cm3": 1.38, "Hall_density_per_atom": 0.196, "Hall_mobility_for_each_nm_of_path_cm2_V_s": 2.36}, "HSE06": {"sign": "as of holes", "Hall_density_1e22_per_cm3": 1.37, "Hall_density_per_atom": 0.194, "Hall_mobility_for_each_nm_of_path_cm2_V_s": 2.37}, "r²SCAN with spin–orbit coupling": {"sign": "as of holes", "Hall_density_1e22_per_cm3": 1.24, "Hall_density_per_atom": 0.176, "Hall_mobility_for_each_nm_of_path_cm2_V_s": 2.47}}, "by_band_in_r²SCAN_for_equal_paths": {"about": "The bands near the Fermi level, upwards in energy, but for those with next to no part. Two that a screw axis sticks together on a face of the zone count as one.", "bands": [{"percent_of_the_conductivity": 3.8, "part_of_the_mean_Hall_coefficient_1e-10_m3_C": 1.02}, {"percent_of_the_conductivity": 10.9, "part_of_the_mean_Hall_coefficient_1e-10_m3_C": 1.25}, {"percent_of_the_conductivity": 37.5, "part_of_the_mean_Hall_coefficient_1e-10_m3_C": 3.25}, {"percent_of_the_conductivity": 47.8, "part_of_the_mean_Hall_coefficient_1e-10_m3_C": -0.998}]}, "magnetoresistance": {"about": "The rise of the resistivity in a field, in % and to no finer than 0.001, for equal paths. It depends only on the field times the path. A mean is over fields and currents along x, y and z. These values have no lab check.", "transverse_mean": {"r²SCAN": {"100 T nm": 2.0, "1000 T nm": 56.0}, "PBEsol": {"100 T nm": 1.9, "1000 T nm": 52.0}, "LAK": {"100 T nm": 2.1, "1000 T nm": 58.0}, "HSE06": {"100 T nm": 2.1, "1000 T nm": 58.0}, "r²SCAN with spin–orbit coupling": {"100 T nm": 1.6, "1000 T nm": 52.0}}, "longitudinal_mean": {"r²SCAN": {"100 T nm": 0.62, "1000 T nm": 9.7}, "PBEsol": {"100 T nm": 0.55, "1000 T nm": 9.1}, "LAK": {"100 T nm": 0.68, "1000 T nm": 10.0}, "HSE06": {"100 T nm": 0.67, "1000 T nm": 9.9}, "r²SCAN with spin–orbit coupling": {"100 T nm": 0.43, "1000 T nm": 8.4}}, "in_r²SCAN_at_100_T_nm": {"field along x": {"current along x": 0.65, "current along y": 1.6, "current along z": 2.7}, "field along y": {"current along x": 1.6, "current along y": 0.65, "current along z": 2.7}, "field along z": {"current along x": 1.7, "current along y": 1.7, "current along z": 0.56}}}, "Fermi_surface": {"r²SCAN": {"rho_lambda_1e-16_ohm_m2": {"along a": 18.2, "along c": 21.6, "mean": 19.2}, "mean_speed_1e5_m_s": 5.02, "ballistic_conductance_1e15_S_m2": {"(001)": 0.36, "(100)": 0.407, "(110)": 0.399, "(101)": 0.396, "(111)": 0.396}}, "PBEsol": {"rho_lambda_1e-16_ohm_m2": {"along a": 18.0, "along c": 22.0, "mean": 19.2}, "mean_speed_1e5_m_s": 4.59, "ballistic_conductance_1e15_S_m2": {"(001)": 0.355, "(100)": 0.407, "(110)": 0.403, "(101)": 0.396, "(111)": 0.399}}, "LAK": {"rho_lambda_1e-16_ohm_m2": {"along a": 18.3, "along c": 21.1, "mean": 19.1}, "mean_speed_1e5_m_s": 5.26, "ballistic_conductance_1e15_S_m2": {"(001)": 0.366, "(100)": 0.406, "(110)": 0.398, "(101)": 0.396, "(111)": 0.397}}, "HSE06": {"rho_lambda_1e-16_ohm_m2": {"along a": 18.3, "along c": 21.3, "mean": 19.2}, "mean_speed_1e5_m_s": 5.92, "ballistic_conductance_1e15_S_m2": {"(001)": 0.363, "(100)": 0.406, "(110)": 0.396, "(101)": 0.395, "(111)": 0.394}}, "r²SCAN with spin–orbit coupling": {"rho_lambda_1e-16_ohm_m2": {"along a": 19.3, "along c": 22.9, "mean": 20.3}, "mean_speed_1e5_m_s": 4.55, "ballistic_conductance_1e15_S_m2": {"(001)": 0.34, "(100)": 0.382, "(110)": 0.378, "(101)": 0.372, "(111)": 0.375}}}, "at_0_K": {"Hall_coefficient_1e-10_m3_C": {"r²SCAN": {"equal_mean_free_paths": {"field along a": 4.61, "field along c": 5.28, "mean": 4.83}, "equal_relaxation_times": {"field along a": 4.71, "field along c": 5.7, "mean": 5.04}}}, "largest_change_of_a_component_with_finer_meshes_and_sheets_in_r²SCAN": {"equal_mean_free_paths": {"1e-10_m3_C": 0.02, "percent_of_the_largest_component": 0.4}, "equal_relaxation_times": {"1e-10_m3_C": 0.01, "percent_of_the_largest_component": 0.2}}}, "copper_calculated_likewise": {"Hall_coefficient_at_295_K_1e-10_m3_C": {"with_the_phonons'_scattering": {"r²SCAN": -0.399, "PBEsol": -0.389, "RPBE": -0.477}, "equal_mean_free_paths": {"r²SCAN": -0.357, "PBEsol": -0.358, "LAK": -0.35, "HSE06": -0.375}, "equal_relaxation_times": {"r²SCAN": -0.452, "PBEsol": -0.453, "LAK": -0.444, "HSE06": -0.472}}, "transverse_magnetoresistance_at_100_T_nm_percent": {"r²SCAN": 0.027, "PBEsol": 0.027, "LAK": 0.027, "HSE06": 0.028}}, "structure_in_r²SCAN": {"conventional_cell": {"lengths_A": [6.247, 6.247, 11.6119], "angles_deg": [90.0, 90.0, 90.0]}, "primitive_vectors_A": [[-3.1235, 3.1235, 5.8059], [3.1235, -3.1235, 5.8059], [3.1235, 3.1235, -5.8059]], "fractional_sites": [["Ta", 0.0, 0.0, 0.0], ["Ta", 0.5, 0.5, 0.0], ["Ta", 0.8033, 0.3033, 0.8321], ["Ta", 0.4712, 0.9712, 0.1679], ["Ta", 0.3033, 0.4712, 0.5], ["Ta", 0.9712, 0.8033, 0.5], ["Ta", 0.0288, 0.1967, 0.5], ["Ta", 0.6967, 0.5288, 0.5], ["Ta", 0.5288, 0.0288, 0.8321], ["Ta", 0.1967, 0.6967, 0.1679], ["Ge", 0.25, 0.25, 0.0], ["Ge", 0.75, 0.75, 0.0], ["B", 0.8805, 0.3805, 0.261], ["B", 0.1195, 0.6195, 0.739], ["B", 0.3805, 0.1195, 0.5], ["B", 0.6195, 0.8805, 0.5]]}, "notes_on_the_results": {"doubts": ["In HSE06 the program warned of a possible lower state, with a gap or unpaired spins, though true metals can get that warning too. None was searched for."]}, "run_times": ["r²SCAN relaxation of the crystal, with a search for lower electronic states, in our DFT code (16 atoms): 502 s on 32 vCPUs (AMD EPYC).", "r²SCAN Fermi sheets at 295 K, with their orbits in a magnetic field, in our DFT code (16 atoms): 348 s on 16 vCPUs (AMD EPYC).", "r²SCAN Fermi sheets at 0 K, with their orbits in a magnetic field, in our DFT code, 2 runs (16 atoms): 90 to 140 s each on 16 vCPUs (AMD EPYC, Intel Xeon).", "PBEsol Fermi sheets at 295 K, with their orbits in a magnetic field, in our DFT code, in which at least one calculation stopped for want of memory: 361 s on 16 vCPUs (Intel Xeon).", "PBEsol Fermi sheets at 295 K, with their orbits in a magnetic field, in our DFT code (16 atoms): 67 s on 16 vCPUs (AMD EPYC 9755).", "LAK Fermi sheets at 295 K, with their orbits in a magnetic field, in our DFT code (16 atoms): 444 s on 16 vCPUs (AMD EPYC 9755).", "HSE06 Fermi sheets at 295 K, with their orbits in a magnetic field, in our DFT code (16 atoms): 1,211 s on 16 vCPUs (Intel Xeon).", "r²SCAN with spin–orbit coupling Fermi sheets at 295 K, with their orbits in a magnetic field, in our DFT code, in which at least one calculation stopped for want of memory: 474 s on 16 vCPUs (AMD EPYC 9755).", "r²SCAN with spin–orbit coupling Fermi sheets at 295 K, with their orbits in a magnetic field, in our DFT code (16 atoms): 136 s on 16 vCPUs (AMD EPYC).", "PBEsol Fermi sheets at 295 K, for the sum over their triangles, in our DFT code, 2 runs (16 atoms): 37 to 635 s each on 16 vCPUs (AMD EPYC, Intel Xeon).", "r²SCAN with spin–orbit coupling Fermi sheets at 295 K, for the sum over their triangles, in our DFT code (16 atoms): 282 s on 16 vCPUs (AMD EPYC)."]}